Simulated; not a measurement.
{"material": "amorphous Al₇₂Si₂₈ oxide", "family": "silicate glasses and oxynitrides", "design": {"base": "Al", "second": "Si", "second_percent": 28, "third": null, "third_percent": 0, "fourth": null, "fourth_percent": 0, "nitrogen": 0}, "nominal_atomic_percent": {"Al": 27.27, "O": 62.12, "Si": 10.61}, "method": "The learned potential PET-MAD-S 1.6 cooled 6 melts of about 102 atoms (starting temperature 3600 to 4300 K) at 78 to 94 K/ps, with its pressure corrected to DFT's, to 45% of their starting temperature, and then to 300 K in a few ps. r²SCAN+rVV10 then relaxed each glass's atoms and volume at 0 K. Springs kept the hot anions from pairing. So fast a quench leaves more disorder than a real glass has, and the composition may really crystallise or unmix. VASP then calculated the cells in r²SCAN+rVV10 at one k-point, without spin. A cell counts as relaxed if no force is over 0.15 eV/Å. A learned potential proposes how the ions follow a strain or a field, and directions in which it slides are pinned. That can leave one cell's modulus a fifth too high. The moduli are Voigt's averages, an upper bound. Neighbours are counted within 1.32 times the cation's usual distance to its three nearest anions, and their means are over the cations. The mean bond length averages each kind of bond's median. The formation energy is from the elements' crystals and molecules, whose runs had their own cutoff and k-meshes, with no correction. The electrons' responses are plain r²SCAN's. The spectrum is of independent electrons on a finer mesh, with the empty bands raised by HSE06's shift. Tauc's line is fitted where α is 30,000 to 200,000 per cm, and no gap is given where it ends well below the cells' lowest transitions. The index is at 633 nm, from ε∞ in a finite field, with that spectrum's dispersion.", "check_against_measurements": {"summary": "Against measurements on dense films and bulk glasses of oxides and oxynitrides, this method's mean error, and its root-mean-square error in a change, were: density 1% low and 5% (45 cases); Young's modulus 18% low and 21% (29 cases); index 1% high and 3% (34 cases); dielectric constant κ 3% low and 37% (76 cases); Tauc gap 13% low and 23% (31 cases, and 1 with no value). Over amorphous materials of all sorts, they were 1% high and 2% for 50 bond lengths, and 1% high and 13% for 53 coordination numbers. No formation energy or thermal conductivity was compared.", "properties": {"density": {"bar": "met", "least_change_taken_as_resolved": "12%"}, "Young's modulus": {"bar": "missed, with an error in a change of 21% (23% among films), against a bar of 11% and 64% for predicting no change", "least_change_taken_as_resolved": "26%"}, "refractive index": {"bar": "missed, with an error in a change of 4.1% among films, against a bar of 3.5% and 19% for predicting no change", "least_change_taken_as_resolved": "7%"}, "dielectric constant κ": {"bar": "missed, with an error in a change of 37% (45% among films), against a bar of 15% and 90% for predicting no change", "least_change_taken_as_resolved": "57%"}, "Tauc gap": {"bar": "missed, with an error in a change of 23%, against a bar of 9% and 39% for predicting no change", "least_change_taken_as_resolved": "26%"}, "mean bond length": {"bar": "missed, with an error in a change of 2.7% among films, against a bar of 2% and 22% for predicting no change", "least_change_taken_as_resolved": "4%"}, "mean coordination number": {"bar": "missed, with an error in a change of 13% (15% among films), against a bar of 10% and 69% for predicting no change", "least_change_taken_as_resolved": "17%"}}}, "density_g_per_cm3": {"mean": 2.944, "standard_error": 0.039, "cells": 6}, "youngs_modulus_gpa": {"mean": 129.259, "standard_error": 2.73, "cells": 5}, "refractive_index": {"mean": 1.617, "standard_error": 0.005, "cells": 4}, "static_dielectric_constant": {"mean": 6.936, "standard_error": 0.173, "cells": 4}, "tauc_gap_ev": {"mean": 5.961, "standard_error": 0.058, "cells": 4}, "mean_coordination": {"mean": 4.429, "standard_error": 0.037, "cells": 6}, "mean_bond_length_angstrom": {"mean": 1.766, "standard_error": 0.004, "cells": 6}, "formation_energy_ev_per_atom": {"mean": -3.111, "standard_error": 0.005, "cells": 6}, "reuss_lower_bound_on_youngs_modulus_gpa": 103.657, "neighbours": {"Al": {"O": {"number": 4.542, "median_distance_angstrom": 1.811}}, "O": {"Al": {"number": 1.997, "median_distance_angstrom": 1.811}, "Si": {"number": 0.704, "median_distance_angstrom": 1.639}}, "Si": {"O": {"number": 4.138, "median_distance_angstrom": 1.639}}}, "spectrum": {"note": "Near and below the gap it includes the defect states that so fast a quench leaves.", "photon_energy_ev": [5.0, 5.5, 6.0, 6.5, 7.0, 7.5, 8.0, 8.5, 9.0], "epsilon_2": [0.0, 0.008, 0.028, 0.082, 0.158, 0.317, 0.515, 0.688, 0.918]}, "notes_on_the_results": {"remarks": ["Cell 1 gave no elastic constants. They came out unstable, which this method's noise can cause.", "HSE06's highest filled and lowest empty levels at Γ, which may be a defect's, lie 5.38, 5.34, 5.58, 5.24 eV apart in the cells. It puts the six levels on each side of the gap 1.16 eV further apart, on average, than r²SCAN does.", "Tauc's line is fitted to the cells' mean r²SCAN spectrum of independent electrons, raised by that much, where α is 30,000 to 200,000 cm⁻¹. α first reaches 10,000 cm⁻¹ at 6.25 eV and 100,000 cm⁻¹ at 7.90 eV.", "The cells' own indices are 1.628, 1.605, 1.617, 1.618, and those cells' mean density is 2.886 g/cm³."]}, "run_times": ["melt and quench on the learned potential PET-MAD-S 1.6 (with VASP's single points, to correct its pressure), 6 runs (100 to 103 atoms): 3,840 to 7,487 s each on 4 vCPUs (AMD EPYC, Intel Xeon).", "r²SCAN+rVV10 relaxation in VASP, 6 runs (100 to 103 atoms): 151 to 391 s each on 16 vCPUs (AMD EPYC, Intel Xeon).", "r²SCAN response to a field in VASP, 4 runs (103 atoms): 762 to 885 s each on 16 vCPUs (AMD EPYC).", "r²SCAN+rVV10 force constants in VASP, 4 runs (103 atoms): 312 to 561 s each on 16 vCPUs (AMD EPYC, Intel Xeon).", "r²SCAN+rVV10 elastic constants in VASP, with no result: 864 s on 16 vCPUs (AMD EPYC).", "HSE06 levels in VASP, 4 runs (103 atoms): 114 to 508 s each on 16 vCPUs (AMD EPYC).", "r²SCAN optical spectrum in VASP, 4 runs (103 atoms): 304 to 614 s each on 16 vCPUs (AMD EPYC, Intel Xeon).", "r²SCAN+rVV10 elastic constants in VASP, 5 runs (100 to 103 atoms): 662 to 899 s each on 16 vCPUs (AMD EPYC, Intel Xeon)."]}